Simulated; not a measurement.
{"formula": "LaAuZn4", "space_group": "Cmcm", "property": "Mössbauer parameters", "of": {"nucleus": "197Au"}, "method": {"name": "r²SCAN", "program": "dft", "known_error": "Those of linear gold(I) were 11 to 38% too small, and those of square-planar gold(III) up to 1.9 mm/s off, most of all where the measured one is near zero."}, "notes": ["Spin–orbit coupling is left out, which can move the gradients at and beside Au. In our tests it moved some heavy elements' by next to nothing, and Bi's in Bi₂Se₃ by over half.", "The line was fitted to shifts from −1.47 to +2.45 mm/s, so one outside that range may be further off."], "structure": {"cell": {"a": 4.429, "b": 15.751, "c": 6.606}, "sites": [["La", "4c", 0, 0.3728, 0.25], ["Au", "4c", 0, 0.7291, 0.25], ["Zn", "4a", 0, 0, 0], ["Zn", "4c", 0, 0.5669, 0.25], ["Zn", "8f", 0, 0.1654, 0.0625]], "relaxed_in": "r²SCAN", "starting_structure": "a calculated one from the Alexandria database"}, "values": {"sites": {"Au": {"isomer_shift_mm_per_s": null, "quadrupole_splitting_mm_per_s": 1.01, "Vzz_1e21_V_per_m2": 8.94, "asymmetry": 0.63, "Vzz_axis": "along c"}}}, "ground_state": {"method": "r²SCAN", "program": "dft", "energy_above_hull_meV_per_atom": 108, "magnetic_order": "none"}, "notes_on_the_results": {"notes": ["The parameters are for atoms at rest. Velocities are for the γ ray of 77.3 keV. The splitting has the sign of eQVzz, for the ground level's tabulated quadrupole moment Q of +547 mb (Stone, IAEA, INDC(NDS)-0833, 2021).", "At Au the isomer shift comes out as +4.58 mm/s.", "By Löwdin's projections in the DFT code, Au's d orbitals hold 9.70 electrons, and dxy + dx²−y² − (dxz + dyz)/2 − dz² is −0.03, with z along the axis of Vzz. These counts move charge from anions to cations, so they compare only between sites with like neighbours, and to about 0.03 electron. A positive imbalance makes Vzz more positive, but uneven p orbitals, which aren't counted, often outweigh it.", "The isomer shift is against a source in Pt, from the density at the nucleus by a straight line that is fitted to the measured shifts of 12 sites. It misses those by nearly a fifth of their range, so the shift isn't given as a value."]}, "run_times": {"this_property": ["r²SCAN single point with electric field gradients (12 atoms, 800 k-points): 1.9 min on 4 vCPUs (Intel Xeon).", "r²SCAN single point with electric field gradients on a coarser k-mesh as a check (12 atoms, 384 k-points): 60 s on 4 vCPUs (Intel Xeon).", "r²SCAN single point (12 atoms, 384 k-points): 26 s on 16 vCPUs (Intel Xeon).", "Together these used 19 vCPU-minutes."]}}